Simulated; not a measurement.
{"formula": "EuP5O14", "space_group": "P2_1/c", "property": "magnetic ordering temperature, exchange couplings and magnons", "method": {"name": "r²SCAN+U (U = 5.4 eV on Eu) linear response, with a classical Monte Carlo", "program": "The DFT code and UppASD 6.0.2", "known_error": "Our tests had too few crystals with such spins to give its error."}, "notes": ["These values belong to the calculated collinear order, which may well not be the real one, and another order would have others.", "The spins are turned slightly, with all the electrons free to relax, and the energy is mapped on E = −Σ J e·e over pairs of unit vectors, so a positive J favours parallel spins.", "The response is on a k-mesh of 24 points, with 812 empty bands and a smearing of 0.05 eV.", "The remaining notes are on the crystal's structure and ground state.", "r²SCAN puts Eu's filled 4f levels too high, which narrows the gap of a compound of divalent Eu or closes it, and its volume can be 5% too small. It also binds trivalent Eu too weakly, by about 0.6 eV for each Eu atom beyond its usual error, in our test against measurement.", "Beside the open 4f shell of trivalent Ce, Eu or Yb, the gap in r²SCAN usually opens at the 4f levels, and was 4 to 8 times too narrow in our tests on five oxides.", "r²SCAN can choose the wrong magnetic order, or give one to a crystal that really has none."], "caution": "Some of these results are doubtful; see the notes after them.", "structure": {"cell": {"a": 8.758, "b": 8.965, "c": 12.974, "beta": 90.61}, "sites": [["Eu", "4e", 0.2214, 0.1894, 0.0016], ["P", "4e", 0.0106, 0.5081, 0.7027], ["P", "4e", 0.1843, 0.7451, 0.4998], ["P", "4e", 0.2518, 0.5468, 0.165], ["P", "4e", 0.276, 0.5518, 0.836], ["P", "4e", 0.4915, 0.0031, 0.8272], ["O", "4e", 0.0304, 0.6865, 0.9926], ["O", "4e", 0.0839, 0.1202, 0.8517], ["O", "4e", 0.0864, 0.5673, 0.2067], ["O", "4e", 0.0884, 0.1156, 0.1495], ["O", "4e", 0.1332, 0.6015, 0.77], ["O", "4e", 0.2084, 0.5823, 0.4983], ["O", "4e", 0.267, 0.0964, 0.3827], ["O", "4e", 0.2736, 0.6936, 0.1014], ["O", "4e", 0.2799, 0.0917, 0.6084], ["O", "4e", 0.2951, 0.6847, 0.9131], ["O", "4e", 0.3596, 0.5792, 0.259], ["O", "4e", 0.4154, 0.5828, 0.7649], ["O", "4e", 0.4161, 0.1155, 0.1241], ["O", "4e", 0.4219, 0.1236, 0.8884]], "relaxed_in": "r²SCAN", "starting_structure": "a calculated one from the Materials Project"}, "values": {"curie_temperature_K": null}, "ground_state": {"method": "r²SCAN", "program": "dft", "energy_above_hull_meV_per_atom": 0, "magnetic_order": "ferromagnetic", "kind_of_order_is_decided_in_this_method": false}, "notes_on_the_results": {"notes": ["In this calculation it is an insulator. Its spins are Eu 6.00 μB, with what they induce around them.", "No coupling reaches 0.01 meV, so its spins are as good as free, and there are no values.", "In our tests this response put near neighbours' couplings up to about 4 meV too far in favour of the order that it started from. With couplings as weak as these, that can decide whether the order is stable, and raise its temperature and its magnons' energies and speeds.", "The remaining notes are on the crystal's structure and ground state.", "Learned potentials relaxed some other structures of this formula and put them higher, and DFT didn't calculate them, so one may still be lower.", "Its Eu has a moment of about 6 μB, which marks it as trivalent, or nearly so. The real trivalent ion has no moment in its ground state, since its orbital moment, which is left out here, cancels its spin. r²SCAN also puts its one empty majority-spin 4f level at or just above the Fermi level, which closes any real gap or makes it far too narrow.", "The magnetic order is undecided, since the lowest states are too close to rank with confidence."]}, "run_times": {"this_property": ["r²SCAN+U single point (80 atoms, 18 k-points, spin-polarised, light settings): 25 s on 16 vCPUs (AMD EPYC).", "r²SCAN+U single point with exchange couplings (80 atoms, 24 k-points, spin-polarised): 28 min on 32 vCPUs (Intel Xeon).", "Together these used 15 vCPU-hours."]}}